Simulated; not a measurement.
{"formula": "Pb2CeMnO6", "space_group": "C2/m", "property": "magnetocrystalline anisotropy and orbital moments", "method": {"name": "r²SCAN with spin–orbit coupling, in the projected form, by second variation", "program": "dft", "known_error": "On insulators with first-row d³ or high-spin d⁵ ions in our tests, it missed the measured anisotropy by up to 0.35 meV per magnetic atom. On eight of those in the DFT code, second variation missed by up to 0.13 meV, which was half of that crystal's measured value, and gave the wrong sign for one with a tiny anisotropy. r²SCAN has no unique form for spins that can tilt. On 60 random magnets with small cells, in the DFT code but with older PAW data and coarser k-meshes, the spin–orbit part in its multicollinear form, which we trust less, differed from the projected form's by a median of 21%, and had the other sign for 6. In the projected form, second variation came within 10% of self-consistent runs for 56 of the 58 of those that had both."}, "notes": ["These values belong to the calculated collinear order, which may well not be the real one, and another order would have others.", "In the calculated order, spins are opposed in all of the Mn–Mn pairs at 5.65 Å and in none at 5.73 Å. The real crystal's pattern can be another.", "Spin–orbit coupling is added to the collinear state by second variation. In r²SCAN the spin moments within atomic spheres are Mn ±2.49 μB. This calculation leaves out the U, so its moments and gap differ from the ground state's. Without spin–orbit coupling, and on a rough k-mesh, the gap is about 1.5 eV.", "The anisotropy is for 0 K, and includes the dipolar energy. We haven't tested the orbital moments against measurements.", "The remaining notes are on the crystal's structure and ground state.", "In our tests on oxides, the gap in r²SCAN with a U missed measured ones by 0.5 eV on average, and was about as often too wide as too narrow.", "r²SCAN+U can choose the wrong magnetic order, or give one to a crystal that really has none."], "caution": "Some of these results are doubtful; see the notes after them.", "values": {"anisotropy_constant_MJ_per_m3": 0.0048, "anisotropy_energy_meV_per_magnetic_atom": 0.0041, "easy_axis": "[0.47 0 1]", "hard_axis": "[1 0 −0.57]", "direction_is_clear_of_the_known_error": false, "orbital_moments_μB": {"spins along [0.47 0 1]": {"Mn": -0.026}, "spins along b": {"Mn": -0.025}}}, "structure": {"cell": {"a": 9.741, "b": 5.729, "c": 5.949, "beta": 124.26}, "sites": [["Pb", "4i", 0.2396, 0, 0.7086], ["Ce", "2a", 0, 0, 0], ["Mn", "2d", 0, 0.5, 0.5], ["O", "4i", 0.2689, 0, 0.2145], ["O", "8j", 0.0435, 0.264, 0.3189]], "relaxed_in": "r²SCAN+U (U = 1 eV on Ce and 1.7 eV on Mn)", "starting_structure": "a calculated one from the Alexandria database"}, "ground_state": {"method": "r²SCAN+U", "program": "dft", "energy_above_hull_meV_per_atom": 119, "magnetic_order": "antiferromagnetic"}, "notes_on_the_results": {"notes": ["The easiest direction comes out as [0.47 0 1]. Spins along b cost 0.0041 meV per magnetic atom more, and along [1 0 −0.57], the hardest, 0.0784. The barrier between the first two is K = 0.0048 MJ/m³, to within about 0.0001 from the k-points and their smearing. K is less than semilocal functionals usually miss by in an insulator, so which direction is easier isn't settled.", "In meV per magnetic atom, the energy along b less that along [0.47 0 1] is made of +0.0035 from spin–orbit coupling in second variation and +0.0006 from the dipolar fields between the atoms (without a sample's shape). Half the change in each element's spin–orbit energy is Pb +0.0465, Ce −0.0191, Mn −0.0189, O −0.0022. That splits what two elements cause together equally between them, and would add up to the first part if second order were exact.", "Orbital moments are means over a site's atoms, projected on orthogonalised (Löwdin) atomic orbitals, in second variation, and positive where parallel to the atom's spin.", "The elements' parts nearly cancel, so second variation may be far off a self-consistent result.", "The dipolar part is summed over the spin density of the run without spin–orbit coupling. It leaves out each atom's field on itself, taking an atom to be all the points that lie nearest to it. With touching spheres as the atoms, it would be +0.0007 meV per magnetic atom, in place of +0.0006.", "In its projected form, r²SCAN sees the spin density only along the direction that is being tested, so a tilt of the spins away from that direction has no exchange field.", "The finest k-mesh has 256 points, with a smearing of 0.05 eV. The directions are compared by their free energies at that smearing. The PAW data and the cutoff, of 594 eV, are the defaults of the DFT code."]}, "run_times": {"this_property": ["r²SCAN single point (20 atoms, 32 k-points, spin-polarised): 64 s on 4 vCPUs (Intel Xeon).", "NumPy and SciPy, dipolar sum over the spin density: 26 s on 4 vCPUs (Intel Xeon).", "r²SCAN single point with force-theorem magnetic anisotropy, continued from the converged state, 2 runs (20 atoms, 32 k-points, spin-polarised): 1.8 min and 7.8 min (256-point k-mesh for the non-self-consistent bands) on 4 vCPUs (Intel Xeon).", "Together these used 44 vCPU-minutes."]}}